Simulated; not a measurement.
{"formula": "Hf3Ni2PdAl3", "space_group": "P-62m", "property": "electric field gradients and quadrupole couplings", "method": {"name": "r²SCAN", "program": "our DFT code", "known_error": "In our tests on 74 crystals, 83 quadrupole couplings of various elements lay typically 10% from the measured ones, and within 25% four times in five, though small ones can be far off."}, "notes": ["The gradients are for atoms at rest. Vzz is the tensor's principal value of largest size. A coupling is the size of eQVzz/h, for the isotope's tabulated quadrupole moment Q (Stone, IAEA, INDC(NDS)-0833, 2021).", "Spin–orbit coupling is left out, which can move the gradients at and beside Hf. In our tests it moved some heavy elements' by next to nothing, and Bi's in Bi₂Se₃ by over half.", "The gradient at Pd is what is left of large parts that cancel. In our repeats of gradients over 0.3 × 10²¹ V/m² that passed our other checks, our DFT code's and VASP's sizes differed by over a quarter at 3 of 36 sites of Pd and 12 of 55 of Pt.", "The gradient at Ni is less sure than the known error says. In our repeats of gradients over 0.3 × 10²¹ V/m² that passed our other checks, our DFT code's and VASP's sizes differed by over a quarter at 17 of 48 sites of Ni and 12 of 44 of Ir, against 4% of all others."], "caution": "Some of these results are doubtful; see the notes after them.", "structure": {"cell": {"a": 6.94, "c": 3.474}, "sites": [["Hf", "3f", 0.4113, 0, 0], ["Ni", "2d", "1/3", "2/3", 0.5], ["Pd", "1a", 0, 0, 0], ["Al", "3g", 0.7368, 0, 0.5]], "relaxed_in": "r²SCAN", "starting_structure": "a calculated one from the Open Quantum Materials Database"}, "values": {"sites": {"Hf": {"Vzz_1e21_V_per_m2": 10.5, "asymmetry": 0.48, "isotope": "177Hf", "quadrupole_coupling_size_MHz": 858, "highest_NQR_line_MHz": 179}, "Ni": {"Vzz_1e21_V_per_m2": 4.37, "asymmetry": 0.0, "isotope": "61Ni", "quadrupole_coupling_size_MHz": 17.1, "highest_NQR_line_MHz": 8.56}, "Pd": {"Vzz_1e21_V_per_m2": 7.91, "asymmetry": 0.0, "isotope": "105Pd", "quadrupole_coupling_size_MHz": 126, "highest_NQR_line_MHz": 37.9}, "Al": {"Vzz_1e21_V_per_m2": 0.95, "asymmetry": 0.2, "Vzz_axis": "along c", "isotope": "27Al", "quadrupole_coupling_size_MHz": 3.36, "highest_NQR_line_MHz": 1.0}}}, "ground_state": {"method": "r²SCAN", "program": "our DFT code", "energy_above_hull_meV_per_atom": 18, "magnetic_order": "none"}, "notes_on_the_results": {"notes": ["By Löwdin's projections, Al's p orbital along the axis of Vzz holds 0.82 electrons, and the two across it 0.88 each on average. These counts move charge from anions to cations, so they compare only between sites with like neighbours, and to about 0.03 electron. In our tests an imbalance of under 0.2 electron followed the gradient poorly.", "At Hf, Ni and Pd, a coarser mesh of k-points may change the gradient by up to a quarter, or by 0.04 × 10²¹ V/m² where it is small."]}, "run_times": {"this_property": ["Our DFT code, r²SCAN single point with electric field gradients (9 atoms, 3,456 k-points): 22 s on 16 vCPUs (AMD EPYC).", "Our DFT code, r²SCAN single point with electric field gradients (9 atoms, 1,458 k-points): 42 s on 4 vCPUs (AMD EPYC).", "Our DFT code, r²SCAN single point (9 atoms, 686 k-points): 37 s on 4 vCPUs (AMD EPYC).", "Together these used 11 vCPU-minutes."]}}